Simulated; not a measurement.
{"formula": "Ba3CaBi2O9", "space_group": "P-3m1", "property": "electronic permittivity and Born charges", "method": {"name": "HSE06 perturbation theory, with the ions held, on the structure from r²SCAN", "program": "dft", "known_error": "In our tests of HSE06 on 19 crystals without moments, the electronic permittivity was typically 2% from the measured one, and at worst 35% too low."}, "notes": ["The indices and the reflectance, at normal incidence, hold well below the gap and above the vibrations, and the polarisability is by Clausius and Mossotti's relation. A single permittivity is a mean over directions, and the single index and the reflectance follow from the mean electronic permittivity. The principal indices are listed lowest first, and the birefringence is their spread.", "Tensors have x along a and y in the plane of a and b, and a Born tensor is that of the atom at its site's listed position, with a row for each direction of the field. An element's sites are numbered in the structure's order.", "The values leave out spin–orbit coupling."], "caution": "Some of these results are doubtful; see the notes after them.", "values": {"electronic_permittivity": 4.51, "refractive_index": 2.12, "principal_refractive_indices": [2.111, 2.131, 2.131], "birefringence": 0.02, "reflectance_below_the_gap": 0.129, "electronic_polarisability_Å3_per_formula_unit": 30.6, "electronic_permittivity_tensor": [[4.54, 0, 0], [0, 4.54, 0], [0, 0, 4.46]], "born_charges_e": [{"site": "Ba1", "mean": 2.62, "tensor": [[2.82, 0, 0], [0, 2.82, 0], [0, 0, 2.21]]}, {"site": "Ba2", "mean": 2.76, "tensor": [[2.67, 0, 0], [0, 2.67, 0], [0, 0, 2.94]]}, {"site": "Ca", "mean": 2.94, "tensor": [[2.74, 0, 0], [0, 2.74, 0], [0, 0, 3.32]]}, {"site": "Bi", "mean": 5.0, "tensor": [[5.23, 0, 0], [0, 5.23, 0], [0, 0, 4.54]]}, {"site": "O1", "mean": -2.52, "tensor": [[-1.69, 0, 0], [0, -3.73, -1.28], [0, -0.96, -2.14]]}, {"site": "O2", "mean": -2.25, "tensor": [[-2.33, 0.21, -0.31], [0.21, -2.08, 0.18], [-0.46, 0.27, -2.35]]}]}, "structure": {"cell": {"a": 6.065, "c": 7.454}, "sites": [["Ba", "1a", 0, 0, 0], ["Ba", "2d", "1/3", "2/3", 0.3392], ["Ca", "1b", 0, 0, 0.5], ["Bi", "2d", "1/3", "2/3", 0.8301], ["O", "3e", 0.5, 0, 0], ["O", "6i", 0.1716, 0.8284, 0.6794]], "relaxed_in": "r²SCAN", "starting_structure": "a calculated one from the Alexandria database"}, "ground_state": {"method": "r²SCAN", "program": "dft", "energy_above_hull_meV_per_atom": 7, "magnetic_order": "none"}, "notes_on_the_results": {"notes": ["Those differ slightly, which adds to the error of any difference between the runs, and can by itself fail a check.", "The field's first k-mesh was too coarse, so HSE06's response is from a finer one.", "Where the gap without exact exchange is narrow or closed, as it is here, HSE06's electronic permittivity can be far off. In our test on PbS, as HSE06 relaxed it, it was 24% too low.", "The structure's stability wasn't tested in HSE06. In r²SCAN a vibration at Γ is imaginary, at 82i cm⁻¹.", "The remaining notes are on the crystal's structure and ground state.", "The crystal lies 7 meV per atom above another structure of this formula, one from the Materials Project in space group Immm.", "At its size, the gap in r²SCAN is typically 20 to 40% too narrow, by our tests, and can be under half the real one."]}, "run_times": {"this_property": ["HSE06 single point (15 atoms, 36 k-points): 24 s on 16 vCPUs (Intel Xeon).", "HSE06 DFPT permittivity and Born charges with their ground state (15 atoms, 36 k-points, 48-point k-mesh for the field's response in a reduced basis, 2×2×2 k-mesh for the exact exchange in that response): 51 min on 32 vCPUs (Intel Xeon).", "HSE06 DFPT permittivity and Born charges with their ground state (15 atoms, 144 k-points, further k-points of its own for the field's response): 3.3 min on 32 vCPUs (Intel Xeon).", "Together these used 29 vCPU-hours."]}}